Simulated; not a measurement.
{"formula": "Ca4Sb2O", "space_group": "I4/mmm", "property": "band gap", "method": {"name": "HSE06, without phonons or spin–orbit coupling, but for the values that name the coupling", "program": "dft", "known_error": "In our tests on 150 semiconductors to which it gave 1 to 4 eV, HSE06 missed the measured gap by 0.3 eV on average, and was up to about 1 eV too narrow in ionic ones."}, "notes": ["HSE06's band edges were sought on its k-mesh, at points where the ground state's bands lie at or near their edges, and where its own levels pointed to a narrower gap. So a place that symmetry doesn't fix is usually taken from those bands, and is only rough.", "The change that spin–orbit coupling makes to the gap is from HSE06 made self-consistent with it.", "In our tests on 16 gaps under 4 eV, HSE06 with the coupling was 0.2 eV narrower than measured on average, and it can be 1 eV narrower in an ionic crystal.", "Coordinates of k are in the reciprocal axes of the conventional cell."], "values": {"band_gap_eV": 1.54, "gap_type": "indirect", "valence_top_at": "Γ", "conduction_bottom_at": "zone-boundary point k = (0, 0, 1)", "least_direct_gap_eV": 1.84, "least_direct_gap_at": "near k = (0, 0, 0.56)", "band_gap_with_spin_orbit_eV": 1.34, "least_direct_gap_with_spin_orbit_eV": 1.65}, "structure": {"cell": {"a": 4.669, "c": 16.207}, "sites": [["Ca", "4c", 0, 0.5, 0], ["Ca", "4e", 0, 0, 0.1651], ["Sb", "4e", 0, 0, 0.3607], ["O", "2a", 0, 0, 0]], "relaxed_in": "r²SCAN+rVV10", "starting_structure": "a measured one from the Crystallography Open Database"}, "ground_state": {"method": "r²SCAN+rVV10", "program": "dft", "energy_above_hull_meV_per_atom": 0, "band_gap_eV": 1.23, "band_gap_with_spin_orbit_eV": 1.05, "magnetic_order": "none"}, "run_times": {"this_property": ["HSE06 single point with band energies, 2 runs (7 atoms, bands at 2 k-points): 11 s (25 k-points) and 72 s (147 k-points) on 16 vCPUs (AMD EPYC).", "HSE06+SOC single point with band energies (7 atoms, 25 k-points, bands at 2 k-points): 92 s on 16 vCPUs (AMD EPYC).", "Together these used 47 vCPU-minutes."]}}